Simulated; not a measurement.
{"formula": "SrCaS2", "space_group": "P4/nmm", "property": "effective masses", "method": {"name": "r²SCAN+rVV10 without spin–orbit coupling or phonons, as the bare bands' conductivity masses, averaged over each edge's carriers at 300 K", "program": "The DFT code and BoltzTraP2 26.3.1", "known_error": "In our tests against HSE06 with spin–orbit coupling, r²SCAN's mean masses were 8% off for the electrons of 12 semiconductors and 13% off for the holes of nine, which were mostly too light."}, "notes": ["A carrier's mass is the harmonic mean over directions.", "The distance to the next band is the least at one k-point, among the states within 0.1 eV of the edge.", "Spin–orbit coupling splits a degenerate valence top, and can make the holes' density-of-states mass lighter.", "The remaining notes are on the crystal's structure and ground state.", "The gap in r²SCAN+rVV10 is typically 20 to 30% too narrow, by our tests."], "caution": "The crystal's structure or ground state is in some doubt; see the notes after the results.", "values": {"electron_mass_mₑ": 0.42, "electron_masses_by_direction_mₑ": {"in the ab plane": 0.4, "along c": 0.47}, "electron_density_of_states_mass_mₑ": 0.91, "effective_density_of_conduction_states_at_300_K_per_cm3": 2.2e+19, "conduction_bottom_at": "Γ", "distance_to_the_next_conduction_band_eV": 0.0, "hole_mass_mₑ": 0.92, "hole_masses_by_direction_mₑ": {"in the ab plane": 0.87, "along c": 1.1}, "hole_density_of_states_mass_mₑ": 1.8, "effective_density_of_valence_states_at_300_K_per_cm3": 5.8e+19, "valence_top_at": "Γ", "distance_to_the_next_valence_band_eV": 0.0}, "structure": {"origin_choice": 2, "cell": {"a": 4.149, "c": 11.676}, "sites": [["Sr", "2c", 0.25, 0.25, 0.1288], ["Ca", "2c", 0.25, 0.25, 0.6211], ["S", "2c", 0.25, 0.25, 0.3813], ["S", "2c", 0.25, 0.25, 0.8683]], "relaxed_in": "r²SCAN+rVV10", "starting_structure": "a calculated one from the Open Quantum Materials Database"}, "ground_state": {"method": "r²SCAN+rVV10", "program": "dft", "energy_above_hull_meV_per_atom": 23, "magnetic_order": "none"}, "notes_on_the_results": {"notes": ["Two bands meet at the valence top, to within 5 meV.", "The remaining notes are on the crystal's structure and ground state.", "Another structure of this formula, one from Alexandria in space group R-3m, lies 10 meV per atom below the crystal."]}, "run_times": {"this_property": ["r²SCAN+rVV10 single point with band energies (8 atoms, 50 k-points, bands at 40 k-points): 12 s on 4 vCPUs (AMD EPYC).", "r²SCAN+rVV10 single point with band energies, 5 runs (8 atoms, 50 k-points): from 7 s (bands at 239 k-points) to 10 s (bands at 132 k-points) on 16 vCPUs (AMD EPYC), summing to 42 s.", "BoltzTraP2, band interpolation and Boltzmann transport (8 atoms, 9 bands, 615 irreducible k-points): 19 s on 4 vCPUs (AMD EPYC).", "Together these used 13 vCPU-minutes."]}}